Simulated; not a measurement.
{"formula": "TiAsTe", "space_group": "Immm", "property": "plasma frequency and Fermi velocity", "method": {"name": "r²SCAN", "program": "The DFT code and BoltzTraP2 26.3.1", "known_error": "In our tests on 28 metals, its plasma frequencies missed the measured ones by 13% in the median and were mostly too high, most of all in the magnets Fe and FeSn, at 1.7 and 2.6 times the measured."}, "notes": ["BoltzTraP2 interpolated the bands from 766 irreducible k-points. The sums over the Fermi surface are at 300 K, without spin–orbit coupling. The plasma frequency is Drude's, unscreened. All electrons are taken to have one mean free path λ, which isn't calculated. Correlations that make electrons heavier are left out."], "structure": {"cell": {"a": 3.597, "b": 5.266, "c": 12.853}, "sites": [["Ti", "4i", 0, 0, 0.3823], ["As", "4g", 0, 0.2469, 0], ["Te", "4j", 0.5, 0, 0.2107]], "relaxed_in": "r²SCAN", "starting_structure": "a measured one from the Crystallography Open Database"}, "values": {"plasma_frequency_eV": 1.61, "rms_fermi_velocity_1e5_m_per_s": 4.34, "resistivity_times_mean_free_path_1e-16_ohm_m2": 86.4, "lowest_plasma_frequency_eV": 1.25, "highest_plasma_frequency_eV": 1.98, "resistivity_times_mean_free_path_along_best_axis_1e-16_ohm_m2": 60.3, "resistivity_times_mean_free_path_along_worst_axis_1e-16_ohm_m2": 137}, "ground_state": {"method": "r²SCAN", "program": "dft", "energy_above_hull_meV_per_atom": 14, "magnetic_order": "none"}, "notes_on_the_results": {"notes": ["The plasma frequency is 1.98 eV along a, 1.51 along c and 1.25 along b, with a root mean square of 1.61.", "The resistivity times λ is 60.3 × 10⁻¹⁶ Ω m² along a, 92.2 along c and 137 along b, with a harmonic mean of 86.4."]}, "run_times": {"this_property": ["r²SCAN single point with band energies (6 atoms, 432 k-points, bands at 112 k-points): 13 s on 4 vCPUs (Intel Xeon).", "r²SCAN single point with band energies, 4 runs (6 atoms, 432 k-points): from 7 s (bands at 312 k-points) to 11 s (bands at 766 k-points) on 16 vCPUs (AMD EPYC), summing to 36 s.", "BoltzTraP2, band interpolation and Boltzmann transport, 3 runs (6 atoms, 4 bands): from 4 s (112 irreducible k-points) to 5 s (766 irreducible k-points) on 4 vCPUs (AMD EPYC), summing to 14 s.", "Together these used 11 vCPU-minutes."]}}